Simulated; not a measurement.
{"formula": "Mn3FeRh4", "space_group": "Pmmm", "property": "electric field gradients and quadrupole couplings", "method": {"name": "r²SCAN", "program": "dft", "known_error": "In our tests on 74 crystals, none a known magnet or with a U, 83 quadrupole couplings lay typically 10% from the measured ones, but small ones can be far off, and in four salts with nearly degenerate d orbitals Fe's Mössbauer splittings were mostly 1.6 to 3 times too large."}, "notes": ["The gradients are for atoms at rest. Vzz is the tensor's principal value of largest size. A coupling is the size of eQVzz/h, for the isotope's tabulated quadrupole moment Q (Stone, IAEA, INDC(NDS)-0833, 2021). A site's number counts its element's sites in the structure's order.", "The remaining notes are on the crystal's structure and ground state.", "r²SCAN puts the magnetic metals Cr, Fe and Co too low in energy beside many of their compounds, so one that has been made can seem unstable, most of all where that element is among its competing phases.", "r²SCAN can give a metal moments that are too large, or that the real one lacks, and can choose the wrong order.", "r²SCAN's large moments on Mn made several metals' volumes over 5% too large in our tests."], "caution": "Some of these results are doubtful; see the notes after them.", "structure": {"cell": {"a": 3.065, "b": 4.252, "c": 8.525}, "sites": [["Mn", "1a", 0, 0, 0], ["Mn", "2r", 0, 0.5, 0.2494], ["Fe", "1c", 0, 0, 0.5], ["Rh", "1f", 0.5, 0.5, 0], ["Rh", "1h", 0.5, 0.5, 0.5], ["Rh", "2s", 0.5, 0, 0.2552]], "relaxed_in": "r²SCAN", "starting_structure": "a calculated one from the Alexandria database"}, "values": {"sites": {"Mn1": {"Vzz_1e21_V_per_m2": -0.37, "asymmetry": 0.57, "Vzz_axis": "along c", "isotope": "55Mn", "quadrupole_coupling_size_MHz": 2.93, "highest_NQR_line_MHz": 0.832}, "Mn2": {"Vzz_1e21_V_per_m2": -0.83, "asymmetry": 0.98, "isotope": "55Mn", "quadrupole_coupling_size_MHz": 6.63, "highest_NQR_line_MHz": 1.76}, "Fe": {"Vzz_1e21_V_per_m2": -1.13, "asymmetry": 0.24}, "Rh1": {"Vzz_1e21_V_per_m2": -2.26, "asymmetry": 0.78}, "Rh2": {"Vzz_1e21_V_per_m2": 1.45, "asymmetry": 0.05}, "Rh3": {"Vzz_1e21_V_per_m2": -1.58, "asymmetry": 0.76}}}, "ground_state": {"method": "r²SCAN", "program": "dft", "energy_above_hull_meV_per_atom": 1, "magnetic_order": "antiferromagnetic"}, "notes_on_the_results": {"notes": ["At Mn1, a coarser mesh of k-points changes the gradient by 9%.", "By Löwdin's projections, Mn1's d orbitals hold 5.48 electrons, and dxy + dx²−y² − (dxz + dyz)/2 − dz² is −0.02, with z along the axis of Vzz; Mn2's d orbitals hold 5.50 electrons, and dxy + dx²−y² − (dxz + dyz)/2 − dz² is −0.02, with z along the axis of Vzz. These counts move charge from anions to cations, so they compare only between sites with like neighbours, and to about 0.03 electron. A positive imbalance makes Vzz more positive, but uneven p orbitals, which aren't counted, often outweigh it.", "At Fe, Rh1, Rh2 and Rh3, a coarser mesh of k-points may change the gradient by up to a quarter, or by 0.04 × 10²¹ V/m² where it is small.", "The gradients are those of the magnetic state, whose order, uneven filling of the orbitals or slight distortion can give a site a gradient or an asymmetry that the structure's symmetry forbids. Where it makes a site's atoms differ, the largest is given. Vzz runs from ±0.53 to 0.83 at Mn2 and from −1.58 to −1.18 at Rh3. An NQR line leaves out the hyperfine field of that order, which would split it.", "Where the asymmetry is near 1, Vzz's sign and axis say little.", "The remaining notes are on the crystal's structure and ground state.", "In its magnetic order, a distortion shifts atoms by up to 0.02 Å, which is averaged out in the structure that is given.", "The ground state leaves out spin–orbit coupling, which is strong on Rh, and can change or remove the moments, and with them the order and any gap."]}, "run_times": {"this_property": ["r²SCAN single point with electric field gradients, 2 runs (16 atoms, spin-polarised): 1.8 min (384 k-points) and 3.8 min (864 k-points) on 16 vCPUs (AMD EPYC).", "r²SCAN single point (16 atoms, 384 k-points, spin-polarised): 2.1 min on 16 vCPUs (AMD EPYC).", "Together these used 2.0 vCPU-hours."]}}